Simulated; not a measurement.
{"formula": "Na2BaCoV2O8", "space_group": "P-3", "property": "lattice thermal conductivity", "of": {"temperature_K": 600}, "method": {"name": "the phonons' Boltzmann equation by relaxation times, with three-phonon and isotope scattering but none by spins, and wave-like tunnelling between branches, on forces from r²SCAN+U", "program": "The DFT code and phono3py 4.13, with our own scripts for the force constants", "known_error": "In our tests near 300 K, some in PBEsol, crystals that were too anharmonic for this method or had imaginary modes came out at 0.3 to 4 times the measured value."}, "notes": ["An element's sites are numbered in the order in which the structure lists them.", "The remaining notes are on the crystal's structure and ground state.", "In our tests on oxides, the gap in r²SCAN with a U missed measured ones by 0.5 eV on average, and was about as often too wide as too narrow.", "r²SCAN+U can choose the wrong magnetic order, or give one to a crystal that really has none.", "With a U, an order of the d orbitals can distort a crystal far more than it really does."], "caution": "Some of these results are doubtful; see the notes after them.", "structure": {"cell": {"a": 5.519, "c": 7.058}, "sites": [["Na", "2d", "1/3", "2/3", 0.3329], ["Ba", "1a", 0, 0, 0], ["Co", "1b", 0, 0, 0.5], ["V", "2d", "1/3", "2/3", 0.7634], ["O", "2d", "1/3", "2/3", 0.002], ["O", "6g", 0.1017, 0.3381, 0.6792]], "relaxed_in": "r²SCAN+U (U = 2.3 eV on Co and 1 eV on V)", "starting_structure": "a measured one from the Crystallography Open Database"}, "values": {"conductivity_W_per_m_K": null}, "ground_state": {"method": "r²SCAN+U", "program": "dft", "energy_above_hull_meV_per_atom": 0, "magnetic_order": "ferromagnetic", "kind_of_order_is_decided_in_this_method": false}, "notes_on_the_results": {"notes": ["The conductivity isn't settled, since the fitted force constants give imaginary phonons, among them one of 14i cm⁻¹ at A (in the Brillouin zone of P-3), moving the atoms mostly perpendicular to c, with 59% of its kinetic energy on Ba and 28% on O (25% on O2), so the crystal may be unstable at 0 K in this method, though the error from the fit or the k-points can be as large in a soft mode.", "With the imaginary modes simply left out, phono3py gives 1.2 W/(m K) at 600 K, as a mean over directions, with principal values from 1.1 to 1.3. That is by relaxation times and tunnelling, and without four-phonon scattering. It may be far off, and counts as no value. In our test in DFT, five real crystals with modes of up to 110i cm⁻¹ came out at 0.3 to 1.9 times their measured conductivities.", "The forces are those of the ferromagnetic state that was calculated, at 0 K. Its spins or orbitals then have less symmetry than the crystal, so the fit averages the force constants over their domains, and misses the harmonic forces by 0.9%. Heat that the spins carry is left out, and so is their scattering of phonons. That scattering would lower the lattice's part, above all where the spins are disordered. In our test at 300 K, MnF₂, MnO and MnTe, and NiO and Fe₂O₃ with a U, came out at 0.7 to 1.4 times their measured conductivities, but Cr₂O₃ at 3.4 times.", "In its harmonic spectrum, by frozen waves, a mode at Γ or on the zone's boundary is too soft, beside the calculation's noise, to be sure of its frequency or that it's real.", "The remaining notes are on the crystal's structure and ground state.", "The crystal's relaxation began in space group P-3m1 with 14 atoms in the primitive cell, and didn't keep that symmetry.", "The magnetic order is undecided, since the lowest states are too close to rank with confidence.", "The gap depends on the order: in r²SCAN+U and on the same k-points, another state, with opposed spins and no net moment, has a gap that is 0.06 eV wider."]}, "run_times": {"this_property": ["Drawing of randomly displaced supercells: 3 s on 4 vCPUs (AMD EPYC).", "r²SCAN+U single point, 104 runs (spin-polarised): from 11 s (42 atoms, 2×2×2 k-mesh) to 2.4 min (70 atoms, 4 k-points) on 16 vCPUs (AMD EPYC), summing to 74 min.", "PBEsol+U single point, 4 runs (14 atoms, 48 k-points, spin-polarised): from 12 s (light settings) to 28 s on 4 vCPUs, summing to 79 s.", "PBEsol+U search for the lowest filling of the orbitals, 2 runs (14 atoms, 18 k-points, spin-polarised, light settings): 15 to 99 s each on 4 vCPUs (Intel Xeon).", "PBEsol+U relaxation, 2 runs (14 atoms, spin-polarised): 9 s (48 k-points, 7 steps) and 27 s (245 k-points, 2 steps) on 16 vCPUs (AMD EPYC).", "PBEsol+U single point with band energies, 3 runs (14 atoms, 245 k-points, spin-polarised): from 15 s (bands at 34 k-points) to 29 s (bands at 201 k-points) on 16 vCPUs (AMD EPYC), summing to 66 s.", "PBEsol+U DFPT permittivity and Born charges with their ground state (14 atoms, 80 k-points, further k-points of its own for the field's response, spin-polarised): 1.7 min on 16 vCPUs (AMD EPYC).", "phono3py, harmonic phonons, after a fit of force constants to given forces (14 atoms, 567 q-points): 58 s on 16 vCPUs (AMD EPYC).", "phono3py, phonon Boltzmann transport by relaxation times with three-phonon scattering, after a fit of force constants to given forces (14 atoms, 567 q-points): 2.5 min on 16 vCPUs (AMD EPYC).", "Together these used 22 vCPU-hours."]}}